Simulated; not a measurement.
{"formula": "CaGa2O4", "space_group": "Pna2_1", "property": "relaxed structure and ground state", "method": {"name": "RPBE", "program": "dft", "in_general": "The crystal is relaxed with density functional theory in a plane-wave PAW code, using RPBE, a GGA functional, with spin. DFT starts from a learned potential's guess (PET-MAD or PET-OMat) where that lies near the starting structure, and from the starting structure too where the guess goes far. A few collinear magnetic orders are tried wherever a moment survives, and the relaxation keeps the starting symmetry unless such an order lowers it. All this is at 0 K, for perfectly ordered crystals, without zero-point energy, spin–orbit coupling, a Hubbard U or long-range dispersion forces."}, "structure": {"cell": {"a": 10.536, "b": 8, "c": 9.376}, "sites": [["Ca", "4a", 0.1104, 0.012, 0], ["Ca", "4a", 0.1841, 0.5004, 0.0455], ["Ga", "4a", 0.0967, 0.6808, 0.6678], ["Ga", "4a", 0.1123, 0.2861, 0.6674], ["Ga", "4a", 0.1331, 0.6916, 0.3407], ["Ga", "4a", 0.1496, 0.2449, 0.3412], ["O", "4a", 0.0285, 0.4781, 0.6054], ["O", "4a", 0.0369, 0.2358, 0.8441], ["O", "4a", 0.0437, 0.1786, 0.1914], ["O", "4a", 0.0871, 0.1405, 0.5096], ["O", "4a", 0.1871, 0.6489, 0.8356], ["O", "4a", 0.2008, 0.4714, 0.3191], ["O", "4a", 0.2066, 0.7487, 0.5186], ["O", "4a", 0.2078, 0.7891, 0.1739]], "relaxed_in": "RPBE", "starting_structure": "a measured one from the Crystallography Open Database", "before_relaxation": {"space_group": "Pna2_1", "cell": {"a": 10.189, "b": 7.725, "c": 9.032}, "sites": [["Ca", "4a", 0.114, 0.0009, 0], ["Ca", "4a", 0.1777, 0.4919, 0.0477], ["Ga", "4a", 0.094, 0.6867, 0.671], ["Ga", "4a", 0.1174, 0.2848, 0.6718], ["Ga", "4a", 0.1286, 0.6914, 0.3439], ["Ga", "4a", 0.1521, 0.2415, 0.3446], ["O", "4a", 0.031, 0.482, 0.6108], ["O", "4a", 0.045, 0.238, 0.8538], ["O", "4a", 0.048, 0.169, 0.1938], ["O", "4a", 0.094, 0.131, 0.5188], ["O", "4a", 0.179, 0.668, 0.8458], ["O", "4a", 0.196, 0.473, 0.3218], ["O", "4a", 0.202, 0.76, 0.5228], ["O", "4a", 0.203, 0.791, 0.1788]]}}, "values": {"volume_Å3_per_atom": 14.11, "density_g_per_cm3": 4.09, "formation_energy_eV_per_atom": -2.076, "band_gap_eV": 3.0, "least_direct_gap_eV": 3.0, "magnetic_order": "none"}, "measured": ["Measured at an unlisted temperature: a = 10.189 Å, b = 7.725 Å and c = 9.032 Å (Zeitschrift für anorganische und allgemeine Chemie, 1973; COD 2002270). The relaxed volume is 11.2% larger. In the measured cell, the relaxed fractional coordinates put every atom within 0.18 Å of its measured place."], "notes_on_the_results": {"notes": ["Relaxed CaGa₂O₄: space group Pna2_1, 56 atoms in the primitive cell, 14.11 Å³ per atom, 4.09 g/cm³", "Neighbours: Ca1 has 6 O at 2.34 to 2.71 Å. Ca2 has 8 O (6 at 2.30 to 2.68 and 2 at 3.23 to 3.27 Å) and 3 Ga (1 at 3.21, 1 at 3.25 and 1 at 3.34 Å). Ga1, Ga2 and Ga4 have 4 O at 1.86 to 1.90 Å [GaO₄, with angles of 97 to 127°]. Ga3 has 4 O at 1.88 to 1.92 Å [GaO₄ tetrahedron, angles 98 to 130°]. O1, O3 and O5 have 2 Ga at 1.86 to 1.88 Å (113 to 116° apart) and 1 Ca at 2.30 to 2.34 Å. O2 has 2 Ga at 1.88 Å (109° apart) and 2 Ca at 2.44 and 3.23 Å. O4 and O8 have 2 Ga at 1.90 to 1.92 Å (109 to 116° apart) and 2 Ca at 2.41 to 2.68 Å. O6 has 2 Ga at 1.90 and 1.91 Å (140° apart) and 2 Ca at 2.58 and 2.63 Å. O7 has 2 Ga at 1.89 and 1.90 Å (109° apart) and 2 Ca at 2.33 and 2.71 Å. The shortest Ga–Ga distance is 3.06 Å.", "Formation energy: −2.076 eV per atom, from fcc Ca (space group Fm-3m), α-Ga (space group Cmce) and O₂ molecules.", "Magnetism: no moments survive from a start with parallel spins.", "Band gap (RPBE): 3.00 eV, direct, at Γ."]}, "run_times": {"this_calculation": ["The learned potential PET-MAD, first guess at the structure, which DFT may not use (56 atoms): 25 s on 4 vCPUs (AMD EPYC).", "RPBE single point, 2 runs (56 atoms): 27 s (54 k-points) and 60 s (3×3×3 k-mesh, spin-polarised) on 16 vCPUs.", "RPBE relaxation (56 atoms, 3×3×3 k-mesh, 6 steps): 41 s on 16 vCPUs (AMD EPYC).", "RPBE single point with band energies, 2 runs (56 atoms, 3×3×3 k-mesh): 14 s (bands at 4 k-points) and 54 s (bands at 47 k-points) on 16 vCPUs (AMD EPYC).", "Together these used 54 vCPU-minutes."]}}